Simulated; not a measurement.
{"formula": "ZrSi", "space_group": "Pnma", "property": "Seebeck coefficient against doping and temperature", "of": {"carriers": "electrons"}, "method": {"name": "Boltzmann equation at a constant relaxation time, on HSE06's bands with spin–orbit coupling, as our own script fitted them to its levels and r²SCAN's", "program": "The DFT code and BoltzTraP2 26.3.1", "known_error": "In our tests on five undoped semimetals at 300 K, it had the wrong sign in two, and missed the measured coefficients by 8 to 79 μV/K, while it gave another, Fe₂VAl, a false gap of about 1 eV. In later tests with the DFT code on ScAs and WSi₂, whose bands overlap by over 1 eV, it had the right signs, and missed their small coefficients by up to 7 μV/K. Our only test on a doped crystal whose bands overlap by over 0.1 eV in r²SCAN was Cu₃SbSe₄, which is really a semiconductor, and there it missed measured coefficients by up to 370 μV/K."}, "notes": ["BoltzTraP2 interpolated the bands from 831 k-points that symmetry leaves distinct, and misses further points near the edges by about 12 meV.", "Each mass is that of one parabolic band with as many electrons and the same conductivity or Seebeck coefficient. Those are of the electrons alone, and count the undoped crystal's own among them.", "The values without an axis are for grains of all orientations side by side.", "While one sign of carrier conducts, the coefficient depends on how the relaxation time changes with energy, and not on its length. The second set of values has scattering in proportion to the density of states, which in doped crystals missed measurements by more, nearly always falling short, and sometimes had the wrong sign. Among undoped semimetals it had the measured sign in CoSi, NbP, NbAs, TaAs and ScAs, but on r²SCAN's bands not in Fe₂VAl.", "Doping only moves the Fermi level in the static crystal's bands, which is crude at 10²¹ per cm³. Phonon drag and polarons are left out, and whether the crystal can be so doped or so heated isn't calculated."], "caution": "Some of these results are doubtful; see the notes after them.", "values": {"seebeck_coefficient_microvolt_per_K": null}, "structure": {"cell": {"a": 7.006, "b": 3.794, "c": 5.317}, "sites": [["Zr", "4c", 0.1755, 0.25, 0.125], ["Si", "4c", 0.0428, 0.25, 0.637]], "relaxed_in": "r²SCAN", "starting_structure": "a calculated one from the Materials Project"}, "ground_state": {"method": "r²SCAN", "program": "dft", "energy_above_hull_meV_per_atom": 0, "magnetic_order": "none"}, "notes_on_the_results": {"notes": ["The interpolation misses further points near the edges by about 12 meV, which is more than our check allows. So the figures are only a guide, and aren't counted as this crystal's values.", "The bands are r²SCAN's, corrected by a fit to HSE06's own levels at 68 k-points. Near the edges the fit misses a point that is left out of it by about 10 meV, on average.", "The bands have an overlap of 0.70 eV, against an overlap of 0.63 eV in r²SCAN with spin–orbit coupling. A narrow gap or an overlap can change much with the method, and these results with it.", "Within 0.3 eV of their bottom, the conduction bands have minima at a point near k = (0, 0.48, 0.43) (4 valleys), at a point near k = (0.25, 0.08, 0.22) (8 valleys, 0.13 eV higher) and at a point near k = (0.22, 0.11, 0.04) (8 valleys, 0.24 eV higher). Here k is in the reciprocal axes of the conventional cell. Valleys with a barrier of under 15 meV between them count as one.", "If the real crystal has a gap, even HSE06 may leave it too narrow or closed, since the structure was relaxed without one, which can move the bonds that set it.", "The undoped crystal's own electrons and holes change the coefficient by 10 μV/K or more up to 10²¹ per cm³ at 300 K, up to 10²¹ at 600 K and up to 10²¹ at 900 K, and the second set's often at heavier doping and lower temperature too. Those values hang on the overlap, and on giving electrons and holes the same relaxation time.", "The undoped values hang on the overlap, and the coefficient above all on the assumption that electrons and holes have the same relaxation time.", "The highest power factor is sought among the dopings of 10¹⁷ to 10²¹ per cm³ that give the coefficient the carriers' own sign, and leave the Fermi level within 0.5 eV of the overlap. At 300, 600 and 900 K it is still rising at one of those limits. At 300, 600 and 900 K its coefficient is under 100 μV/K in size, so the carriers' own conduction of heat would leave a poor thermoelectric."]}, "run_times": {"this_property": ["r²SCAN+SOC single point with band energies, 11 runs (8 atoms, 360 k-points): from 13 s (bands at 40 k-points) to 36 s (bands at 133 k-points) on 16 vCPUs (AMD EPYC), summing to 4.1 min.", "Gaussian-process model of a hybrid's correction to the bands, 4 runs: 2 to 3 s each on 4 vCPUs (AMD EPYC), summing to 9 s.", "HSE06+SOC single point with band energies, 3 runs (8 atoms, 54 k-points, light settings): from 6.4 min to 10 min (both of those: bands at 16 k-points) on 16 vCPUs (AMD EPYC), summing to 24 min.", "BoltzTraP2, band interpolation and Boltzmann transport (8 atoms, 11 bands, 831 irreducible k-points): 48 s on 4 vCPUs (AMD EPYC).", "BoltzTraP2, band interpolation and search for valleys (8 atoms, 11 bands, 831 irreducible k-points): 31 s on 4 vCPUs (AMD EPYC).", "Together these used 7.6 vCPU-hours."]}}